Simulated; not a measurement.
{"formula": "Ag2MnTi2S6", "space_group": "P-31m", "property": "refractive index and optical absorption", "method": {"name": "r²SCAN by independent particles, moved to HSE06's gap, without excitons, local fields, phonons or spin–orbit coupling", "program": "dft", "known_error": "We have no test on magnets, and in our tests on 54 other crystals with direct gaps over 1.2 eV, it missed the refractive index measured below the gap by 3% on average."}, "notes": ["HSE06 can hold up moments and open a false gap in a compound that is really a metal, as many with one d electron or a mixed valence are.", "The onsets share the error of HSE06's gap. In our tests on 44 magnetic insulators of 3d metals, HSE06 missed the measured gap, mostly an edge of absorption, by 0.7 eV on average, and was usually too wide.", "The remaining notes are on the crystal's structure and ground state.", "r²SCAN can choose the wrong magnetic order, or give one to a crystal that really has none."], "caution": "Some of these results are doubtful; see the notes after them.", "values": {"refractive_index_at_long_wavelengths": 3.62, "electronic_permittivity": 13.1, "refractive_index_at_589_nm": 3.77, "refractive_index_at_589_nm_by_polarisation": {"across c": 3.6, "along c": 4.08}, "birefringence_at_long_wavelengths": 0.41, "birefringence_at_589_nm": 0.612, "abbe_number": null, "onset_of_direct_absorption_at_1_per_μm_eV": 1.26, "onset_above_band_gap_eV": 0.28, "onset_of_direct_absorption_at_10_per_μm_eV": 1.3, "direct_absorption_at_589_nm_per_μm": 29, "efficiency_of_an_ideal_solar_cell_0.5_μm_thick_by_direct_absorption_percent": 23.2}, "structure": {"cell": {"a": 6.156, "c": 6.41}, "sites": [["Ag", "2c", "1/3", "2/3", 0], ["Mn", "1b", 0, 0, 0.5], ["Ti", "2d", "1/3", "2/3", 0.5], ["S", "6k", 0.3399, 0, 0.2846]], "relaxed_in": "r²SCAN", "starting_structure": "a calculated one from the Alexandria database"}, "ground_state": {"method": "r²SCAN", "program": "dft", "energy_above_hull_meV_per_atom": 30, "magnetic_order": "antiferromagnetic"}, "notes_on_the_results": {"notes": ["Every transition is moved up by 0.71 eV, which makes the least direct gap 1.26 eV, as in HSE06. The band gap in HSE06 is 0.97 eV, and without phonons nothing is absorbed between the two.", "The transition across r²SCAN's least direct gap is forbidden or nearly so: its Kane energy 2|p|²/m is under 0.01 eV. The first transition at that point whose mean Kane energy is 1 eV or more lies 2.47 eV higher. But absorption is strong just above that gap, so the transition across the least direct gap doesn't describe the edge.", "The polarisations' onsets lie close together: their spread, from where one reaches 1 per μm to where all do, is 0.03 eV.", "Up to 8 eV, the mean ε₂, smoothed, has peaks of 16 at 1.5 eV, 12 at 2.3 eV and 10 at 4.5 eV.", "Light of 589 nm lies above the direct gap, so the index there is the real part of a complex one, which we haven't tested and which can change fast with the wavelength. The mean index doesn't rise from 656 nm to 486, where it is 3.39 and 2.86, so it has no Abbe number.", "Sunlight (AM1.5G) offers 49.7 mA/cm² above the band gap of 0.97 eV, of which a film 500 nm thick on a mirror, with no reflection at its front, absorbs 37.2 by direct transitions. With only the radiative loss of a perfect absorber with that gap, a film's efficiency would be 23.2%. That is as uncertain as the absorption near the edge.", "The shift exceeds the gap that it corrects, so the strength of the absorption near the edge is uncertain. Where that absorption is strong, the index is uncertain too, even at long wavelengths. In a magnet one shift for all transitions is crude, and those within an ion's own shell, which colour many such crystals, are missing.", "The order of its spins splits polarisations that the given structure makes alike, so the spread of the onsets is unsure, and the birefringence may owe something to that order.", "The remaining notes are on the crystal's structure and ground state.", "The crystal's relaxation moved far from the starting structure.", "The crystal's relaxation began in space group C2/m with 11 atoms in the primitive cell, and ended within 0.03 Å of the higher symmetry of space group P-31m.", "Calculated moments can open a gap as narrow as this crystal's in one that is really a metal, as r²SCAN's do in TaSe₂, though a real gap may also be wider."]}, "run_times": {"this_property": ["HSE06 single point with band energies (22 atoms, 24 k-points, bands at 7 k-points, spin-polarised): 1.8 min on 16 vCPUs (AMD EPYC).", "PBEsol+U single point (22 atoms, 9 k-points, spin-polarised): 12 s on 4 vCPUs (AMD EPYC).", "HSE06 single point (22 atoms, 24 k-points, spin-polarised): 7.4 min on 16 vCPUs (AMD EPYC).", "r²SCAN single point with independent-particle optics, 2 runs (22 atoms, 96 k-points, spin-polarised): 78 s (1 k-point for the optics, 61 empty bands) and 22 min (112 empty bands) on 16 vCPUs (AMD EPYC).", "Together these used 8.7 vCPU-hours."]}}